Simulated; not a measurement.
{"formula": "YOF", "space_group": "R-3m", "property": "point defect", "of": {"defect": "Zr on Y's site"}, "method": {"name": "r²SCAN supercell at one k-point, searched from several starting structures in PBEsol, corrected for its size, and set against HSE06's band edges, with the energies of the states that are stable or nearly so from a larger supercell of 132 atoms", "program": "VASP 6.6.1, with our DFT code for the band edges and the permittivity, and pydefect 0.10.1 for the correction", "known_error": "Twenty donors' levels were 0.15 eV from measured ones on average, but the seven deeper than 0.1 eV were 0.4 off and the worst 1.4; formation energies were 0.5 eV off for Schottky and Frenkel pairs, nearly all in halides, and a like calculation of neutral oxygen vacancies was 0.8 eV off; those tests had no larger supercell."}, "notes": ["Charges from +1 to −3 were calculated, in a supercell of 66 atoms whose images lie 10.0 Å apart. There, at one mean-value k-point, away from Γ, VASP relaxed 23 defect structures with PBEsol, and then, with r²SCAN, the best at each charge that the defect held. A relaxation stops, often at its first step in the second functional, once it is predicted to gain under 4 meV more in the first or 8 meV in the second, and that gain is counted. One that runs out of steps may have up to 50 meV left. The size correction (after Kumagai and Oba) uses a static permittivity of 11.7 to 12.5 by axis.", "The remaining notes are on the crystal's structure and ground state.", "The gap in r²SCAN is typically 20 to 30% too narrow, by our tests."], "caution": "Some of these results are doubtful; see the notes after them.", "values": {"host_band_gap_eV": 6.64, "stable_charges": [1, 0, -1, -2, -3], "transition_levels": [{"charges": "+1/0", "above_valence_band_eV": 5.53, "below_conduction_band_eV": 1.12}, {"charges": "0/-1", "above_valence_band_eV": 5.92, "below_conduction_band_eV": 0.72}, {"charges": "-1/-2", "above_valence_band_eV": 6.32, "below_conduction_band_eV": 0.33}, {"charges": "-2/-3", "above_valence_band_eV": 6.56, "below_conduction_band_eV": 0.08}], "formation_energy_with_fermi_level_at_valence_band_top_eV": {"+1": -4.12, "0": 1.4, "-1": 7.33, "-2": 13.64, "-3": 20.2}, "formation_energy_with_fermi_level_in_mid_gap_eV": -0.8, "growth_for_these_energies": {"favours_the_defect": "most", "chemical_potentials_from_elements_at_0_K_eV": {"Zr": -0.38, "Y": -1.75}, "in_equilibrium_with": ["solid ZrO (structure by analogy)", "solid Y₃O₂F₅ (structure by analogy)", "solid Y₂Zr₄O₁₁ from our own calculations"]}, "unpaired_electrons": {"+1": 0, "0": 1, "-1": 0, "-2": 1, "-3": 0}, "capture_of_a_carrier": {"charge_before": 0, "captures": "hole", "zero_phonon_line_eV": 5.52, "relaxation_energy_eV": 1.23, "mean_phonon_energy_meV": 63, "huang_rhys_factor": 19.5, "classical_barrier_to_nonradiative_capture_eV": 3.74, "emission_peak_if_radiative_eV": 4.29, "emission_width_at_300_K_eV": 0.72}}, "structure": {"cell": {"a": 3.797, "c": 18.905}, "sites": [["Y", "6c", 0, 0, 0.2415], ["O", "6c", 0, 0, 0.1213], ["F", "6c", 0, 0, 0.3696]], "relaxed_in": "r²SCAN", "starting_structure": "a measured one from the Crystallography Open Database"}, "ground_state": {"method": "r²SCAN", "program": "our DFT code", "energy_above_hull_meV_per_atom": 0, "magnetic_order": "none"}, "notes_on_the_results": {"notes": ["Aligned by the mean electrostatic potential, HSE06's valence-band top lies 0.75 eV below r²SCAN's, and its conduction-band bottom 0.39 eV above r²SCAN's, whose gap is 5.50 eV with the supercell's settings. Unless it is said below, a deep level stays put while those edges move, so its depth changes by that edge's shift.", "With r²SCAN, VASP also relaxed the states that are stable or nearly so in a larger supercell, of 132 atoms whose images lie 12.8 Å apart, and corrected them likewise. That changed their energies by 0.00 eV at +1, 0.00 eV at 0, +0.05 eV at −1, +0.09 eV at −2 and +0.19 eV at −3. The results include those changes, while the structures, the relaxation that follows a capture and any other state's energy are the first cell's. Counting from the valence-band top, the first cell alone gave (+1/0) at 5.53 eV; (0/−1) at 5.87 eV; (−1/−2) at 6.28 eV; (−2/−3) at 6.46 eV.", "At a charge of +1, it has 4 O at 2.07 to 2.11 Å and 4 F at 2.43 to 2.48 Å, where Y had 4 O at 2.26 Å and 4 F at 2.43 Å. At a charge of 0, with one unpaired electron and 68% of the atoms' spin on one Zr, it has 4 O at 2.12 to 2.21 Å and 4 F at 2.36 to 2.59 Å, where Y had 4 O at 2.26 Å and 4 F at 2.43 Å. At a charge of −1, it has 4 O at 2.09 to 2.29 Å and 2 F at 2.31 to 2.56 Å, where Y had 4 O at 2.26 Å and 4 F at 2.43 Å, and lies 0.3 Å off the site. At a charge of −2, with one unpaired electron and 65% of the atoms' spin on one Zr, it has 4 O at 2.17 to 2.27 Å and 2 F at 2.40 to 2.53 Å, where Y had 4 O at 2.26 Å and 4 F at 2.43 Å, and lies 0.3 Å off the site. At a charge of −3, it has 4 O at 2.13 to 2.27 Å and 2 F at 2.50 Å, where Y had 4 O at 2.26 Å and 4 F at 2.43 Å, and lies 0.4 Å off the site.", "At a charge of 0 the defect can capture a hole from the valence-band top, which frees 5.52 eV. The atoms then move, by 2.0 amu^½ Å in mass-weighted distance, and give 1.23 eV to phonons, so the emission peaks at 4.29 eV. Of that relaxation, 0.46 eV is the correction for the cell's size, mostly for the ions' polarisation beyond it. The motion and its forces are only those within the cell. By the forces that set off that motion, the phonons' mean energy is 63 meV, and so the Huang–Rhys factor is 19. That makes the band 0.66 eV wide at half its height in the cold, and 0.72 eV at 300 K. The two states' parabolas cross 3.7 eV up, which is the classical barrier to capture without light. Any error in HSE06's gap passes into these energies. Stiff modes rule the phonons' mean energy, so the Huang–Rhys factor is a lower bound. The hole is taken from its band's edge, though by this method it first traps itself in this crystal, by 0.97 eV, which would lower the zero-phonon line by as much. In our tests in GaN, this method's emission peaks were 0.15 to 0.9 eV too low.", "Where Zr has a partly filled d or f shell, its levels are less sure, since r²SCAN misplaces such a shell. That near the conduction-band bottom, and at so high a charge, (−2/−3) may not lie in the gap at all, given the error of the correction for the cell's size.", "F₂ and O₂ are taken as no richer than at 1000 K and 1 bar, and all else is at 0 K. With the Fermi level less than 4.12 eV above the valence-band top its energy is below zero, so it would form until it had pushed the Fermi level back.", "The level (−1/−2) lies inside r²SCAN's own conduction band, and would leave the gap if it moved with that edge to HSE06's. The level (−2/−3) lies inside r²SCAN's own conduction band, and would leave the gap if it moved with that edge to HSE06's. By this method, the last electron at a charge of −1, −2 and −3 is bound hardly more deeply, if at all, than one that traps itself in the perfect crystal, which gains perhaps 0.66 eV with its self-interaction avoided. So it may belong or pass to the host, and those charges may not be stable. Only the nearest neighbours are listed, so longer bonds may be left out. HSE06 often makes so wide a gap too narrow, by a few tenths of an eV or, in the widest, by over 2 eV, so levels may lie further from one edge or both than is given, and one just inside the true gap may be missed. The edges' error also passes into the formation energies of charged states, and of those with a shallow or localised carrier."]}, "run_times": {"this_property": ["Our DFT code, r²SCAN single point (6 atoms, 108 k-points): 3 s on 4 vCPUs (AMD EPYC).", "Our DFT code, HSE06 single point with band energies (6 atoms, 64 k-points, bands at 4 k-points): 24 s on 16 vCPUs (Intel Xeon).", "Our DFT code, r²SCAN single point with band energies (6 atoms, 256 k-points, bands at 4 k-points): 3 s on 4 vCPUs (AMD EPYC).", "Our DFT code, r²SCAN DFPT Γ-point phonons, permittivity and Born charges with their ground state (6 atoms, 108 k-points, 108-point k-mesh for the density and further k-points of its own for the field's response): 9 s on 4 vCPUs (AMD EPYC).", "pydefect, finite-size charge corrections, 30 runs: 2 to 3 s each on 4 vCPUs (AMD EPYC), summing to 64 s.", "Its runs, timed or not, include those on the perfect crystal, and any on an element, but not those behind its hull of competing phases."]}}